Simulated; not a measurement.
{"formula": "Y12Co6Te", "space_group": "Im-3", "property": "magnetic ordering temperature, exchange couplings and magnons", "method": {"name": "r²SCAN linear response, with a classical Monte Carlo", "program": "The DFT code and UppASD 6.0.2"}, "notes": ["The spins are turned slightly, with all the electrons free to relax, and the energy is mapped on E = −Σ J e·e over pairs of unit vectors, so a positive J favours parallel spins.", "The Curie–Weiss temperature is much rougher than an ordering temperature, and can have the wrong sign where couplings compete.", "A coupling's neighbours are the number of such pairs that an atom of its first site has, on average.", "The values leave out spin–orbit coupling.", "The remaining notes are on the crystal's structure and ground state.", "r²SCAN can give a metal moments that are too large, or that the real one lacks, and can choose the wrong order."], "caution": "Some of these results are doubtful; see the notes after them.", "values": {"curie_temperature_K": 164, "mean_field_temperature_K": 318, "curie_weiss_temperature_K": 318, "model_keeps_the_order": true, "magnon_bandwidth_meV": 314, "mean_spins_by_hirshfeld_partitioning_μB": {"Co": 0.85}, "chief_couplings": [{"pair": "Co–Co", "distance_Å": 2.16, "neighbours": 1, "J_meV": 41.0}, {"pair": "Co–Co", "distance_Å": 3.95, "neighbours": 4, "J_meV": 1.3}, {"pair": "Co–Co", "distance_Å": 6.06, "neighbours": 4, "J_meV": 7.0}, {"pair": "Co–Co", "distance_Å": 6.27, "neighbours": 8, "J_meV": 0.8}, {"pair": "Co–Co", "distance_Å": 7.41, "neighbours": 4, "J_meV": -1.0}, {"pair": "Co–Co", "distance_Å": 7.59, "neighbours": 1, "J_meV": -2.7}, {"pair": "Co–Co", "distance_Å": 9.75, "neighbours": 2, "J_meV": 2.6}, {"pair": "Co–Co", "distance_Å": 9.75, "neighbours": 4, "J_meV": 0.0}]}, "structure": {"cell": {"a": 9.754}, "sites": [["Y", "24g", 0, 0.1959, 0.306], ["Co", "12e", 0.1109, 0, 0.5], ["Te", "2a", 0, 0, 0]], "relaxed_in": "r²SCAN", "starting_structure": "a calculated one from the Alexandria database"}, "ground_state": {"method": "r²SCAN", "program": "dft", "energy_above_hull_meV_per_atom": 31, "magnetic_order": "ferromagnetic"}, "notes_on_the_results": {"notes": ["In this calculation it is a metal. The moment on Y (0.26 μB) counts as induced, and not as a spin. Induced moments are by Hirshfeld's partitioning. The spins of Co are given the atoms' own moments, by Hirshfeld's partitioning, since the DFT code's figure for the moment that turns with each is much smaller, or of the other sign. The magnons depend on that choice, and are rough.", "All of one atom's couplings add up to: Co +82.2 meV. The model fades them out between 12 and 24 Å, and each sum is of the faded ones, though the chief couplings are given whole.", "In the model this order is stable against every small turn, so no spiral, canting or other order lies lower. But the DFT code, with all the couplings that its k-mesh gives and none faded out, warned that the order is unstable. So it is doubtful that the order holds, though the model keeps it.", "Moments this small change their size as they turn, which the model leaves out, so the temperatures may be wrong by a factor of two or more.", "The magnons are from linear spin-wave theory without anisotropy, and the long waves depend too much on distant couplings to be settled. The higher magnons would be broadened by the electrons' spin flips. The model holds these small moments at a fixed size, so its magnons may be far off.", "The response is on a k-mesh of 216 points, with a smearing of 0.1 eV.", "A metal's distant couplings converge slowly. In our test on 142 metals of up to 16 atoms, by the force theorem, a k-mesh 1.5 times as fine, with the couplings faded out by 36 Å, changed the mean-field temperature by a median 1%. It changed those stiffnesses and magnon speeds that we would give as values by a median 3%, and one in ten by over 14%, and it reversed the order's stability against small turns in 9 of the metals."]}, "run_times": {"this_property": ["r²SCAN single point (19 atoms, 32 k-points, spin-polarised, light settings): 25 s on 4 vCPUs (Intel Xeon).", "r²SCAN single point with exchange couplings (19 atoms, 6×6×6 k-mesh, spin-polarised): 22 min on 16 vCPUs (Intel Xeon).", "UppASD, classical Heisenberg Monte Carlo temperature scan with the model's ground state and spin waves (6 spins and 2,283 couplings per cell, supercells of some thousands of spins): 7.1 min on 2 vCPUs (AMD EPYC).", "Together these used 6.0 vCPU-hours."]}}